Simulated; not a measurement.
{"formula": "Ti2NiIr2AuAl2", "space_group": "P-4m2", "property": "relaxed structure and formation energy", "method": {"name": "r²SCAN", "program": "dft", "known_error": "On magnetic metals in our tests, it missed measured formation enthalpies by 0.08 eV per atom and volumes by 2% on average. Its competing phases and elements may have used any of our builds. Put on one zero, their energies agreed within 0.13 meV per atom in nine of ten, but about one magnetic run in fifty ended in another state."}, "notes": ["The values with spin–orbit coupling rest on a further run, with no atom moved and the spins started along c. All the others leave it out.", "The hull is built from a list of measured and predicted phases of these elements, in the same method. Most of those were relaxed by a learned potential and then loosely by DFT, which in a few left the potential's cell as it was.", "In our tests the cohesive energies of 22 transition metals missed by 0.4 eV per atom on average, and a compound carries its elements' errors in proportion.", "The states at the Fermi level are averaged over about 0.1 eV.", "A label such as Ir1 counts that element's sites, in the structure's order.", "The formation energy is relative to ω-Ti (lower in r²SCAN than its usual form), ferromagnetic fcc Ni, fcc Ir, fcc Au and fcc Al.", "Our list of phases has no other structure of this formula, so none was compared.", "r²SCAN can give a metal moments that are too large, or that the real one lacks, and can choose the wrong order."], "caution": "Some of these results are doubtful; see the notes after them.", "structure": {"cell": {"a": 4.032, "c": 7.068}, "sites": [["Ti", "2g", 0, 0.5, 0.2335], ["Ni", "1a", 0, 0, 0], ["Ir", "1b", 0.5, 0.5, 0], ["Ir", "1d", 0, 0, 0.5], ["Au", "1c", 0.5, 0.5, 0.5], ["Al", "2g", 0, 0.5, 0.7665]], "relaxed_in": "r²SCAN", "before_relaxation": {"source": "a calculated one from the Open Quantum Materials Database", "space_group": "P-4m2", "cell": {"a": 4.2, "c": 6.628}, "sites": [["Ti", "2g", 0, 0.5, 0.2319], ["Ni", "1a", 0, 0, 0], ["Ir", "1b", 0.5, 0.5, 0], ["Ir", "1d", 0, 0, 0.5], ["Au", "1c", 0.5, 0.5, 0.5], ["Al", "2g", 0, 0.5, 0.761]]}}, "values": {"formation_energy_eV_per_atom": -0.753, "energy_above_hull_meV_per_atom": 89, "cohesive_energy_eV_per_atom": 5.61, "band_gap_eV": 0.0, "states_at_fermi_level_per_eV_per_atom": 0.31, "unenhanced_sommerfeld_coefficient_mJ_per_K2_per_mol_of_atoms": 0.73, "density_g_per_cm3": 11.41, "volume_Å3_per_atom": 14.36, "magnetic_order": "ferromagnetic", "kind_of_order_is_decided_in_this_method": false, "net_moment_μB_per_formula_unit": 0.98, "formation_energy_with_spin_orbit_eV_per_atom": -0.756, "band_gap_with_spin_orbit_eV": 0.0, "states_at_fermi_level_with_spin_orbit_per_eV_per_atom": 0.32, "dimensions_of_bonding": 3, "is_polar": false, "nearest_neighbours_Å": {"Ir–Al": 2.61, "Ni–Al": 2.61, "Ti–Ir": 2.61, "Ti–Ni": 2.61, "Au–Al": 2.76}, "neighbours": {"Ti": "2 Ni at 2.61 Å, 4 Ir (2 at 2.61 and 2 at 2.76 Å), 2 Au at 2.76 Å and 4 Al at 2.85 Å [cuboctahedron]", "Ni": "4 Ti at 2.61 Å, 4 Al at 2.61 Å and 4 Ir at 2.85 Å [cuboctahedron]", "Ir1": "4 Ti at 2.61 Å, 4 Al at 2.61 Å and 4 Ni at 2.85 Å [cuboctahedron]", "Ir2": "4 Al at 2.76 Å, 4 Ti at 2.76 Å and 4 Au at 2.85 Å [cuboctahedron]", "Au": "4 Al at 2.76 Å, 4 Ti at 2.76 Å and 4 Ir at 2.85 Å [cuboctahedron]", "Al": "2 Ni at 2.61 Å, 4 Ir (2 at 2.61 and 2 at 2.76 Å), 2 Au at 2.76 Å and 4 Ti at 2.85 Å [cuboctahedron]"}, "lowest_mixture_of_other_formulas": [{"formula": "Ir2TiAl", "space_group": "I4/mmm", "share_of_atoms": 0.429, "formation_energy_eV_per_atom": -1.078, "structure_is_from": "OQMD"}, {"formula": "TiAu2", "space_group": "Cmcm", "share_of_atoms": 0.188, "formation_energy_eV_per_atom": -0.489, "structure_is_from": "our own calculations"}, {"formula": "NiAl", "space_group": "Pm-3m", "share_of_atoms": 0.161, "formation_energy_eV_per_atom": -0.676, "structure_is_from": "the Materials Project"}, {"formula": "Ti13Ir8Al9", "space_group": "R3m", "share_of_atoms": 0.134, "formation_energy_eV_per_atom": -0.921, "structure_is_by_analogy": true}, {"formula": "Ni2TiAl", "space_group": "Fm-3m", "share_of_atoms": 0.089, "formation_energy_eV_per_atom": -0.636, "structure_is_from": "the Materials Project"}], "energy_above_that_mixture_meV_per_atom": 89}, "notes_on_the_results": {"notes": ["DFT reaches this structure both by itself and after a learned potential has taken the relaxation's first steps. No distortion of lower symmetry was looked for, except any that an order of spins or orbitals brings, so the crystal may be unstable against one.", "The magnetic order is undecided, since the lowest states are too close to rank with confidence."]}, "run_times": {"relaxation_and_ground_state": ["The learned potential PET-OMat, first guess at the structure, which DFT may not use (8 atoms): 12 s on 4 vCPUs (AMD EPYC).", "r²SCAN single point, 11 runs: from 10 s (8 atoms, 294 k-points, light settings) to 48 s (8 atoms, 720 k-points, spin-polarised) on 4 vCPUs, summing to 4.9 min.", "r²SCAN single point, 4 runs (spin-polarised): from 13 s (16 atoms, 144 k-points, light settings) to 90 s (32 atoms, 216 k-points, light settings) on 16 vCPUs (AMD EPYC), summing to 2.4 min.", "r²SCAN relaxation (8 atoms, 384 k-points, spin-polarised, 6 steps): 18 s on 16 vCPUs (AMD EPYC).", "r²SCAN relaxation, 2 runs (8 atoms, 128 k-points, spin-polarised): 21 s (2 steps) and 39 s (7 steps) on 4 vCPUs.", "r²SCAN single point with band energies (8 atoms, 784 k-points, bands at 175 k-points, spin-polarised): 22 s on 16 vCPUs (AMD EPYC).", "r²SCAN single point with density of states (8 atoms, 144 k-points, 1,152-point k-mesh for the density of states, spin-polarised): 36 s on 4 vCPUs (Intel Xeon).", "r²SCAN+SOC single point with density of states (8 atoms, 144 k-points, 1,152-point k-mesh for the density of states): 29 s on 16 vCPUs (AMD EPYC).", "Together these used 84 vCPU-minutes."]}}